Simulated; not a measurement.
{"fragment": "HCl", "formula": "HCl", "face": "θ-CuAl₂(101)", "about": "Part of a network of reactions for the thermal atomic layer deposition of CuAl2 on itself. The slab was cut from the crystal at rev-vdW-DF2's lattice (a = 6.044, c = 4.870 Å), and is 6.3 Å thick, with its lowest 42% of atoms held and Al and Cu outermost. In rev-vdW-DF2 its surface energy is 20% above that of the lowest face that was tried, (001), at chemical potentials midway between those of the film's equilibria with its two neighbouring solids. In rev-vdW-DF2's tests of this slab with Cl, CO and an adatom, a finer k-mesh than the energies' moved an energy of adsorption by up to 0.03 eV (2.5%), a wider cell (where the site was the same) by 0.01 eV (1.1%), and more held layers by 0.11 eV (10.4%), where the percentages are of those energies' mean size. By rev-vdW-DF2's static energies this ending would take up more Al even at the film's Al-poor limit, so a lone fragment here binds to a face that would probably be partly covered. The film is taken to be this form of the crystal, though it may grow in another, or be amorphous.", "method": "Plane-wave PAW DFT. rev-vdW-DF2 made the structures and vibrations, from starts that learned potentials proposed, and r²SCAN+rVV10, optB88-vdW and RPBE are single points on those structures. optB88-vdW is close kin to rev-vdW-DF2, so their agreement shows little, and RPBE has no dispersion, so it binds large fragments too weakly. A star marks what is adsorbed. Each fragment is alone in its cell on a clean face, where a film that grows is crowded and rough. Energies are electronic, with no zero-point energy unless they say so. The slab is Al48Cu24, with its lowest 30 atoms held, in a cell of 1.41 nm² by 22.5 Å, with a dipole correction. Its k-mesh is 2×2 shifted for structures and 3×3 shifted for energies, which are extrapolated from a Gaussian smearing of 0.2 eV. Each energy had a search for lower electronic states. rev-vdW-DF2's also tested for a magnet, and the other methods have spin only where it found one. Free molecules and solids were relaxed in rev-vdW-DF2 too, in cells and meshes of their own, and each method has one cutoff for them and the slab. Atoms count as bonded within 1.22 times the sum of their covalent radii plus 0.1 Å, and hollows of different stacking aren't told apart. Wavenumbers are with the slab held still, so by the reduced mass the stretch of a bond to one of its atoms is too low, by up to about half where that atom is much the lighter.", "search": "The learned potential PET-MAD relaxed 32 starts, which were made by docking it at random sites. It then tried 16 changes to the lowest. Another learned potential relaxed 48 more starts. DFT relaxed 5 of the proposed structures.", "known_errors": ["Against 9 binding energies of H, O and small molecules on Ru, Rh and Ir, derived from measurements, the mean absolute error was 0.33 eV (29% of the mean size) in rev-vdW-DF2, 0.49 (43%) in r²SCAN+rVV10, 0.33 (29%) in optB88-vdW and 0.29 (25%) in RPBE. In rev-vdW-DF2, all of them were too strong. RPBE's error is mostly that of NH₃ and two alkanes, which it binds too weakly or not at all. In rev-vdW-DF2, 7 differences between them of over 0.2 eV (0.61 on average) were 25% off, and 100% had the right sign. So rev-vdW-DF2 missed our pass mark (0.2 eV and 25%, with differences under 50% off and 85% right in sign). Trends between faces are barely tested. No measured case had a halogen, a precursor or a large ligand, or was on Mo or a compound.", "A random 75 early fragments were searched again, about three times as hard and from another seed. In rev-vdW-DF2 that found a state over 0.1 eV lower (3% of a mean formation energy) in 6 of them, by at most 0.8 eV. The larger ones among them had had about 50 to 65 starts on PET-MAD, where later ones have 112."], "first_starts_that_became_something_else_on_PET-MAD": {"Cl* + H*": 7}, "adsorption_energy_eV": {"reaction": "HCl(g) → HCl*", "rev-vdW-DF2": -0.26, "r²SCAN+rVV10": -0.25, "optB88-vdW": -0.28, "RPBE": 0.02, "range": "0.30 eV, 148% of their mean size (0.03 eV without RPBE)", "signs": "too near zero to tell"}, "desorption": {"about": "Whole, by detailed balance with an ideal gas, assuming that every collision sticks with no barrier, on 15 sites a nm². It may react sooner. The adsorbate's atoms vibrate harmonically on a rigid slab, with imaginary modes and those under 50 cm⁻¹ raised to that, which understates the entropy of what is loosely bound.", "°C": [200, 300, 400], "rev-vdW-DF2_zero_point_change_on_adsorbing_eV": 0.01, "free_energy_of_adsorption_at_10_Pa_eV": {"rev-vdW-DF2": [0.69, 0.89, 1.08], "r²SCAN+rVV10": [0.7, 0.9, 1.09], "optB88-vdW": [0.67, 0.86, 1.05]}, "log10_rate_constant_per_s": {"rev-vdW-DF2": [11.5, 11.9, 12.1], "r²SCAN+rVV10": [11.6, 12.0, 12.2], "optB88-vdW": [11.2, 11.7, 11.9], "range": [0.4, 0.3, 0.3]}, "unbound_at_this_structure_or_too_weakly_bound_for_a_rate_in": ["RPBE"]}, "in_rev-vdW-DF2": {"bonded": "no bond to the slab", "bonds_to_the_slab_Å": "none, and the nearest contact is 2.44 Å", "own_bonds_Å": {"Cl1–H2": 1.33}, "bader_charge_e": -0.11, "bader_charges_e": {"Cl1": -0.36, "H2": 0.25}, "work_function_eV": {"clean": 4.6, "with_it": 4.76}, "largest_move_of_a_slab_atom_Å": 0.02, "wavenumbers_cm-1": "28 37 63 228 347 2324", "poses_and_their_eV_above_it_on_the_structures_mesh": [["no bond to the slab", 0.0], ["no bond to the slab", 0.05]], "structure_Å": "Cl1 0.00 0.00 2.62; H2 0.81 0.37 1.63"}, "run_times": ["a search for a fragment's poses with the learned potential PET-MAD (74 atoms): 106 s on 16 vCPUs (AMD EPYC).", "relaxations with a learned potential, and not DFT (74 atoms): 5 s on one shared H100.", "rev-vdW-DF2 relaxation of a slab, 6 runs (72 to 74 atoms): 53 to 162 s each on 16 vCPUs (AMD EPYC, Intel Xeon).", "rev-vdW-DF2 single point on a slab, with a search for lower electronic states, 3 runs (72 to 74 atoms): 18 to 276 s each on 16 vCPUs (AMD EPYC, Intel Xeon).", "r²SCAN+rVV10 single point on a slab, with a search for lower electronic states, 2 runs (72 to 74 atoms): 95 to 152 s each on 16 vCPUs (AMD EPYC, Intel Xeon).", "optB88-vdW single point on a slab, with a search for lower electronic states, 2 runs (72 to 74 atoms): 27 to 28 s each on 16 vCPUs (AMD EPYC).", "RPBE single point on a slab, with a search for lower electronic states, 2 runs (72 to 74 atoms): 21 to 25 s each on 16 vCPUs (AMD EPYC).", "rev-vdW-DF2 force constants of an adsorbate by finite differences in the DFT code (74 atoms): 220 s on 16 vCPUs (AMD EPYC)."]}